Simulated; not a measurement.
{"formula": "Cr2SiO4", "space_group": "Fddd", "property": "relaxed structure and ground state", "method": {"name": "vdW-DF3-opt2", "program": "VASP 6.6.1", "in_general": "The crystal is relaxed with density functional theory in VASP, a plane-wave PAW code, using vdW-DF3-opt2, a nonlocal van der Waals functional, with spin. DFT starts from a learned potential's guess (PET-MAD or PET-OMat) where that lies near the starting structure, and from the starting structure too where the guess goes far. A few collinear magnetic orders are tried wherever a moment survives, and the relaxation keeps the starting symmetry unless such an order lowers it. All this is at 0 K, for perfectly ordered crystals, without zero-point energy, spin–orbit coupling or a Hubbard U. VASP gives the energies, forces and stresses, and our own optimiser moves the atoms and the cell, with the stress corrected for the finite cutoff.", "caveats": ["This functional's exchange is a GGA's, which makes a magnetic insulator's gap far too narrow, or closes it. In our test rev-vdW-DF2 gave NiCl₂ 1.0 eV, where HSE06 gave 4.2."]}, "notes": ["This functional's exchange is a GGA's, which makes a magnetic insulator's gap far too narrow, or closes it. In our test rev-vdW-DF2 gave NiCl₂ 1.0 eV, where HSE06 gave 4.2."], "values": {"volume_Å3_per_atom": 10.78, "density_g_per_cm3": 4.31, "formation_energy_eV_per_atom": -2.094, "band_gap_eV": 1.73, "least_direct_gap_eV": 1.73, "magnetic_order": "antiferromagnetic", "net_spin_moment_μB_per_formula_unit": 0.0, "largest_atomic_spin_moment_μB": 2.54}, "structure": {"origin_choice": 2, "cell": {"a": 5.736, "b": 9.572, "c": 10.998}, "sites": [["Cr", "16f", 0.125, 0.5026, 0.125], ["Si", "8a", 0.125, 0.125, 0.125], ["O", "32h", 0.0467, 0.2688, 0.4507]], "relaxed_in": "vdW-DF3-opt2", "starting_structure": "a measured one from the Crystallography Open Database", "before_relaxation": {"space_group": "Fddd", "origin_choice": 2, "cell": {"a": 5.701, "b": 9.585, "c": 11.165}, "sites": [["Cr", "16f", 0.125, 0.4815, 0.125], ["Si", "8a", 0.125, 0.125, 0.125], ["O", "32h", 0.0434, 0.2696, 0.4516]]}}, "measured": ["Measured at an unlisted temperature: a = 5.701 Å, b = 9.585 Å and c = 11.165 Å (Miletich et al., Physics and Chemistry of Minerals, 1999; COD 9006641). The relaxed volume is 1.0% smaller. In the measured cell, the relaxed fractional coordinates put every atom within 0.21 Å of its measured place."], "notes_on_the_results": {"notes": ["Relaxed Cr₂SiO₄: space group Fddd, 14 atoms in the primitive cell, 10.78 Å³ per atom, 4.31 g/cm³", "Neighbours: Cr has 4 O (2 at 1.98 and 2 at 2.06 Å) and 1 Cr at 2.34 Å [CrO₄, with angles of 80, 101, 168 and 171°]. Si has 4 O at 1.64 Å [SiO₄ tetrahedron, angles 103 to 119°]. O has 1 Si at 1.64 Å and 2 Cr at 1.98 and 2.06 Å. The shortest Cr–Si distance is 3.10 Å and Si–Si 3.92 Å.", "Formation energy: −2.094 eV per atom, from antiferromagnetic bcc Cr (space group Im-3m), Si (space group Fd-3m) and O₂ molecules.", "Magnetism: antiferromagnetic, with no net moment. Spins are opposed in all of the Cr–Cr pairs at 2.34 Å and in all at 3.10 Å. The spins form alternating (011) layers, 1.8 Å apart. The moments within atomic spheres, whose radii are about 0.4 of each atom's shortest bond and so grow with it, are Cr ±2.54 μB.", "This is the lowest state found from 21 collinear starts. On one structure close to the final one, rougher runs with fewer k-points give the states these energies in meV per Cr, by the share of Cr–Cr pairs that are opposed: this order (all at 2.34 Å, all at 3.10 Å and all at 3.77 Å), −507; all at 2.34 Å, 3/4 at 3.10 Å and half at 3.77 Å, −501; all at 2.34 Å, half at 3.10 Å and all at 3.77 Å, −499; all at 2.34 Å, half at 3.10 Å and none at 3.77 Å, −496; parallel, 0. With each relaxed and with the full k-points, this state lies 357 meV per Cr below parallel spins. The list leaves out further states, from −487 up.", "Band gap (vdW-DF3-opt2): 1.73 eV, direct, at Γ. The valence bands are as high at a point near k = (0, 0.33, 0), to within 0.01 eV. The conduction bands are as low at a point near k = (0.31, 0.49, 0.63), to within 0.01 eV. Here k is in the reciprocal axes of the conventional cell."]}, "run_times": {"this_calculation": ["VASP, vdW-DF3-opt2 single point, 16 runs (14 atoms): from 48 s (4×4×4 k-mesh, light settings) to 5.0 min (192 k-points, spin-polarised) on 16 vCPUs, summing to 34 min.", "VASP, vdW-DF3-opt2 single point, 12 runs (28 atoms, spin-polarised): from 2.6 min (32 k-points, light settings) to 18 min (96 k-points) on 32 vCPUs, summing to 64 min.", "The learned potential PET-OMat, finite-difference Hessian to precondition DFT's relaxation, 10 runs: from 7 s to 17 s (both of those: 14 atoms) on 4 vCPUs, summing to 2.0 min.", "VASP, vdW-DF3-opt2 relaxation, 4 runs (14 atoms): from 6.3 min (189 k-points, 4 steps) to 9.7 min (32 k-points, spin-polarised, 7 steps) on 16 vCPUs, summing to 32 min.", "VASP, vdW-DF3-opt2 relaxation, 5 runs (28 atoms): from 17 min (16 k-points, spin-polarised, 7 steps) to 96 min (48 k-points, spin-polarised, 22 steps) on 32 vCPUs, summing to 4.7 h.", "VASP, vdW-DF3-opt2 relaxation, unconverged (14 atoms, 4×4×4 k-mesh, 26 steps): 44 min on 16 vCPUs (Intel Xeon).", "VASP, vdW-DF3-opt2 single point with band energies (14 atoms, 192 k-points, bands at 101 k-points, spin-polarised): 7.5 min on 16 vCPUs (AMD EPYC).", "Together these used 214 vCPU-hours."]}}